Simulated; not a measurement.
{"formula": "YbCl2", "space_group": "Pbca", "property": "relaxed structure and ground state", "method": {"name": "r²SCAN", "program": "VASP 6.6.1", "in_general": "The crystal is relaxed with density functional theory in VASP, a plane-wave PAW code, using r²SCAN, a meta-GGA functional, with spin. DFT starts from a learned potential's guess (PET-MAD or PET-OMat) where that lies near the starting structure, and from the starting structure too where the guess goes far. A few collinear magnetic orders are tried wherever a moment survives, and the relaxation keeps the starting symmetry unless such an order lowers it. All this is at 0 K, for perfectly ordered crystals, without zero-point energy, spin–orbit coupling, a Hubbard U or long-range dispersion forces. VASP gives the energies, forces and stresses, and our own optimiser moves the atoms and the cell, with the stress corrected for the finite cutoff.", "caveats": ["r²SCAN binds trivalent Yb too weakly, by about 0.6 eV for each Yb atom beyond its usual error, and divalent YbCl₂ by 0.4, in our tests against measurement."]}, "notes": ["r²SCAN binds trivalent Yb too weakly, by about 0.6 eV for each Yb atom beyond its usual error, and divalent YbCl₂ by 0.4, in our tests against measurement."], "caution": "Some of these results are doubtful; see the notes after them.", "values": {"volume_Å3_per_atom": 24.64, "density_g_per_cm3": 5.48, "formation_energy_eV_per_atom": -2.601, "cohesive_energy_eV_per_atom": 4.14, "band_gap_eV": 1.26, "least_direct_gap_eV": 1.26, "magnetic_order": "none"}, "structure": {"cell": {"a": 6.631, "b": 12.954, "c": 6.883}, "sites": [["Yb", "8c", 0.2295, 0.1113, 0.0471], ["Cl", "8c", 0.0031, 0.0308, 0.7353], ["Cl", "8c", 0.1491, 0.7057, 0.3866]], "relaxed_in": "r²SCAN", "starting_structure": "a calculated one from the Materials Project", "before_relaxation": {"space_group": "Pbca", "cell": {"a": 6.635, "b": 13.047, "c": 6.851}, "sites": [["Yb", "8c", 0.2323, 0.1123, 0.0446], ["Cl", "8c", 0.0001, 0.0276, 0.7378], ["Cl", "8c", 0.1372, 0.7086, 0.379]]}}, "notes_on_the_results": {"notes": ["Relaxed YbCl₂: space group Pbca, 24 atoms in the primitive cell, 24.64 Å³ per atom, 5.48 g/cm³", "Neighbours: Yb has 7 Cl at 2.74 to 2.87 Å. Cl1 has 4 Yb at 2.82 to 2.87 Å. Cl2 has 3 Yb (1 at 2.74, 1 at 2.76 and 1 at 2.83 Å).", "DFT ends in this structure both from the starting structure and from a learned potential's guess.", "Formation energy: −2.601 eV per atom, from fcc Yb (space group Fm-3m) and Cl₂ molecules.", "Cohesive energy: 4.14 eV per atom, from free atoms. The elements' own are Yb 2.07, Cl 1.28.", "Magnetism: no moments survive from a start with parallel spins.", "Band gap (r²SCAN): 1.26 eV, direct, at Γ. The valence bands are as high at the zone-boundary point k = (0.5, 0, 0), to within 0.01 eV. But r²SCAN puts ytterbium's filled 4f states too high, so the real gap may be much wider. Here k is in the reciprocal axes of the conventional cell."], "on_the_method": {"caveats": ["The valence bands are as high at the zone-boundary point k = (0.5, 0, 0), to within 0.01 eV. But r²SCAN puts ytterbium's filled 4f states too high, so the real gap may be much wider."]}}, "run_times": {"this_calculation": ["VASP, r²SCAN single point, 2 runs (24 atoms, 8 k-points, spin-polarised, light settings): 20 to 22 min each on 4 vCPUs (AMD EPYC).", "VASP, r²SCAN single point (24 atoms, 48 k-points): 16 min on 16 vCPUs (AMD EPYC).", "The learned potential PET-OMat, finite-difference Hessian to precondition DFT's relaxation, 2 runs (24 atoms): 11 to 12 s each on 4 vCPUs (Intel Xeon).", "VASP, r²SCAN relaxation, 2 runs (24 atoms): 2.6 h (18 k-points, 18 steps) and 3.5 h (8 k-points, 25 steps) on 16 vCPUs.", "VASP, r²SCAN single point with band energies (24 atoms, 18 k-points, bands at 70 k-points): 23 min on 16 vCPUs (AMD EPYC).", "Together these used 111 vCPU-hours."]}}